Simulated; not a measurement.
{"formula": "Nb4BTe5", "space_group": "C2/m", "property": "relaxed structure and formation energy", "method": {"name": "r²SCAN", "program": "dft", "known_error": "On compounds other than oxides and halides in our tests, it missed measured formation enthalpies by 0.06 eV per atom and volumes by 1.6% on average. Its competing phases and elements may have used any of our builds. Put on one zero, their energies agreed within 0.13 meV per atom in nine of ten, but about one magnetic run in fifty ended in another state."}, "notes": ["A learned potential took the relaxation's first steps, and DFT finished it. No distortion of lower symmetry was looked for, except any that an order of spins or orbitals brings, so the crystal may be unstable against one.", "The values with spin–orbit coupling rest on a further run, with no atom moved. All the others leave it out.", "The hull is built from a list of measured and predicted phases of these elements, in the same method. Most of those were relaxed by a learned potential and then loosely by DFT, which in a few left the potential's cell as it was.", "In our tests the cohesive energies of 22 transition metals missed by 0.4 eV per atom on average, and a compound carries its elements' errors in proportion.", "The states at the Fermi level are averaged over about 0.1 eV.", "A label such as Nb1 counts that element's sites, in the structure's order.", "The formation energy is relative to bcc Nb, α-rhombohedral B and trigonal Te.", "Our list of phases has no other structure of this formula, so none was compared."], "values": {"formation_energy_eV_per_atom": -0.57, "energy_above_hull_meV_per_atom": 42, "cohesive_energy_eV_per_atom": 4.9, "band_gap_eV": 0.0, "states_at_fermi_level_per_eV_per_atom": 0.29, "unenhanced_sommerfeld_coefficient_mJ_per_K2_per_mol_of_atoms": 0.68, "density_g_per_cm3": 7.33, "volume_Å3_per_atom": 23.12, "magnetic_order": "none", "formation_energy_with_spin_orbit_eV_per_atom": -0.566, "band_gap_with_spin_orbit_eV": 0.0, "states_at_fermi_level_with_spin_orbit_per_eV_per_atom": 0.3, "dimensions_of_bonding": 3, "is_polar": false, "nearest_neighbours_Å": {"Nb–B": 2.2, "Nb–Te": 2.76}, "neighbours": {"Nb1": "1 B at 2.20 Å, 5 Te (2 at 2.77, 2 at 2.80 and 1 at 3.19 Å) and 4 Nb (2 at 3.18 and 2 at 3.24 Å) [NbBTe₅ octahedron, uneven bonds, angles 78 to 103°]", "Nb2": "2 B at 2.34 Å (100° apart), 4 Te (1 at 2.76, 1 at 2.84 and 2 at 3.01 Å) and 5 Nb (1 at 3.00, 2 at 3.18 and 2 at 3.24 Å) [NbB₂Te₄ octahedron, angles 73 to 100°]", "B": "6 Nb (2 at 2.20 and 4 at 2.34 Å)", "Te1": "4 Nb at 3.01 Å", "Te2": "4 Nb (2 at 2.80, 1 at 2.84 and 1 at 3.19 Å)", "Te3": "3 Nb (1 at 2.76 and 2 at 2.77 Å)"}, "lowest_mixture_of_other_formulas": [{"formula": "NbTe2", "space_group": "P6_3/mmc", "share_of_atoms": 0.45, "formation_energy_eV_per_atom": -0.546, "structure_is_by_analogy": true}, {"formula": "Nb3Te4", "space_group": "P6_3/m", "share_of_atoms": 0.35, "formation_energy_eV_per_atom": -0.559, "structure_is_from": "the Materials Project"}, {"formula": "NbB", "space_group": "Cmcm", "share_of_atoms": 0.2, "formation_energy_eV_per_atom": -0.851, "structure_is_from": "the Materials Project"}], "energy_above_that_mixture_meV_per_atom": 42}, "structure": {"cell": {"a": 16.912, "b": 3.592, "c": 7.815, "beta": 103.06}, "sites": [["Nb", "4i", 0.1336, 0, 0.0688], ["Nb", "4i", 0.4963, 0, 0.1898], ["B", "2a", 0, 0, 0], ["Te", "2c", 0, 0, 0.5], ["Te", "4i", 0.327, 0, 0.1732], ["Te", "4i", 0.3402, 0, 0.6541]], "relaxed_in": "r²SCAN", "before_relaxation": {"source": "a calculated one from the Alexandria database", "space_group": "C2/m", "cell": {"a": 16.884, "b": 3.571, "c": 7.86, "beta": 103.15}, "sites": [["Nb", "4i", 0.1346, 0, 0.0704], ["Nb", "4i", 0.4959, 0, 0.1893], ["B", "2a", 0, 0, 0], ["Te", "2c", 0, 0, 0.5], ["Te", "4i", 0.3257, 0, 0.1743], ["Te", "4i", 0.3398, 0, 0.6501]]}}, "notes_on_the_results": {"notes": ["Through its 5 Te, Nb1 shares edges with 4 Nb, and corners with 5 Nb (Nb–Te–Nb 69 to 168°). Through its 4 Te, Nb2 shares an edge with 1 Nb, and corners with 9 Nb (Nb–Te–Nb 69 to 180°). That count leaves out B.", "The NbTe₂ in the mixture lies 8 meV per atom below a measured form, which is in space group C2/m (COD 2310357).", "No lower state came from starting with parallel spins."]}, "run_times": {"relaxation_and_ground_state": ["The learned potential PET-MAD, first guess at the structure, which DFT may not use (10 atoms): 10 s on 4 vCPUs (AMD EPYC).", "r²SCAN single point, 2 runs (10 atoms): 13 s (160 k-points, light settings) and 20 s (60 k-points, spin-polarised) on 4 vCPUs (AMD EPYC).", "r²SCAN single point, 3 runs (10 atoms): from 9 s (160 k-points, spin-polarised, light settings) to 14 s (450 k-points) on 16 vCPUs (AMD EPYC), summing to 33 s.", "r²SCAN relaxation (10 atoms, 192 k-points, 6 steps): 15 s on 16 vCPUs (AMD EPYC).", "r²SCAN single point with band energies (10 atoms, 225 k-points, bands at 282 k-points): 17 s on 16 vCPUs (AMD EPYC).", "r²SCAN single point with density of states (10 atoms, 96 k-points, 768-point k-mesh for the density of states): 14 s on 16 vCPUs (AMD EPYC).", "r²SCAN+SOC single point with density of states (10 atoms, 96 k-points, 768-point k-mesh for the density of states): 43 s on 16 vCPUs (AMD EPYC).", "Together these used 35 vCPU-minutes."]}}